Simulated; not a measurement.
{"material": "Cmmm Nb₅B₆(010) on Fm-3m VH₂(110)", "family": "joints between two conductors", "design": {"substrate": "VH2", "film": "Nb5B6", "fit": 1}, "method": "One abrupt interface between two stoichiometric slabs in vacuum, at 0 K, with the film strained to the substrate. Indices are on the axes of each space group's standard setting. Each crystal was relaxed beforehand in r²SCAN+rVV10 in VASP. The learned potential PET-MAD ranked its faces and endings, and with D3 chose the arrangement, and but for magnetic metals and some other magnets set the film's thinning and inner displacements and each slab's far face, which DFT holds as they are. r²SCAN+rVV10 in our DFT code (PAW, 480 eV, dipole correction) relaxed up to 6 Å on each side of the interface, and the same atoms of each slab alone, for up to three pairs of endings. The values are those of the pair with the highest work of separation less the cost of its two cuts, which is the potential's less what the bare slabs gain in DFT.", "check_against_measurements": {"summary": "The works were compared with published values for 30 pairs. The 6 pairs of solid elements, whose values rest on estimated surface energies, were 0.27 J/m² off (root mean square), but the 24 of a metal on a carbide, nitride or boride, mostly measured as liquid drops and then raised by 28% (the median by which the solid metals' calculated surface energies exceed their liquids' measured surface tensions), were 1.3 J/m² too high on average, and their differences hardly beat predicting none (1.15 against 1.26 J/m²). The work functions of 41 faces, nearly all of elements, were 0.31 eV off, and 0.11 eV too low on average. Works between other compounds, and the distance, are unchecked. About a fifth of the library was added after this comparison: most of its magnets, ordered alloys and semimetals, every crystal of over 24 atoms, and those with Pr, Nd or a noble gas.", "properties": {"work of separation": {"bar": "missed, with an error in a change of 1.18 J/m², against a bar of 0.45 and 1.44 for predicting no change", "least_change_taken_as_resolved": "1.45 J/m²"}, "contact potential": {"bar": "missed, with an error in a change of 0.41 eV, against a bar of 0.30 and 0.82 for predicting no change", "least_change_taken_as_resolved": "0.45 eV"}}}, "warnings": ["VH₂ is taken to have no magnetic order, and so has no spin here, whether or not r²SCAN would give it a moment.", "Nothing tests how far the two crystals would react in time, or whether this interface could be grown. Other faces, endings or oxygen contents can give very different values."], "substrate": {"formula": "VH2", "space_group": "Fm-3m", "lattice_lengths_A": [4.182, 4.182, 4.182], "face": "(110)", "cells_in_the_ending": 1, "outer_planes_before_relaxing": "VH₂, VH₂ at 1.5 Å, VH₂ at 3.0 Å", "on_the_relaxed_bare_face": "each element's outermost atom lies at a depth of 0.0 Å for H and 0.4 Å for V", "bare_work_function_eV": 3.93}, "film": {"formula": "Nb5B6", "space_group": "Cmmm", "lattice_lengths_A": [3.152, 22.757, 3.299], "face": "(010)", "cells_in_the_ending": 1, "outer_planes_before_relaxing": "Nb, B at 0.7 Å, B at 1.8 Å, Nb at 2.5 Å", "on_the_relaxed_bare_face": "each element's outermost atom lies at a depth of 0.0 Å for Nb and 0.7 Å for B", "note": "The lattice lengths are the unstrained crystal's, and the bare levels the strained film's.", "bare_work_function_eV": 4.1}, "fit": "6 cells of Nb₅B₆(010) on 5 of VH₂(110), with [201] along [1-11], in 61.8 Å² and 237 atoms; the film is strained by +2.0% and −2.8% in the plane and +0.4% along its normal", "values": {"work_of_separation_J_per_m2": 3.91, "shortest_distance_across_A": 1.94, "contact_potential_eV": 0.17}, "standard_errors": {}, "definitions": {"work_of_separation_J_per_m2": "The energy to part the interface into two relaxed slabs, with the film still strained.", "shortest_distance_across_A": "The shortest distance between an atom of the substrate and one of the film.", "contact_potential_eV": "The film's work function less the substrate's, on the bare faces that join."}, "search": ["the learned potential PET-MAD, with D3's dispersion, relaxed 32 placings of 2 pairs of endings, and has a work of separation of 4.05 J/m² for this one", "VH₂ ends, before relaxing and in one cell of its face, in VH₂, VH₂ at 1.5 Å, VH₂ at 3.0 Å", "Nb₅B₆ ends, before relaxing and in one cell of its face, in Nb, B at 0.7 Å, B at 1.8 Å, Nb at 2.5 Å"], "other_endings": ["in the same DFT with Nb₅B₆ ending in Nb, B at 0.7 Å, B at 1.7 Å, Nb at 2.6 Å, which ranks 0.36 J/m² behind: contact potential +0.16 eV and work of separation 3.53 J/m², with a bare work function of 4.09 eV for Nb₅B₆ and Nb–H nearest across (its joined cell's furthest atom, of H, moved 0.44 Å)"], "bonding": "shortest distance across 1.94 Å (Nb–H, the film's atom first); contacts within 1.17 times their covalent radii and 0.7 Å of both atoms' shortest: Nb–H 17.8 per nm² at 1.94–2.26 Å, B–V 6.5 per nm² at 2.47–2.58 Å, Nb–V 8.1 per nm² at 2.53–2.60 Å", "structure": {"cell_A": [[-5.914, 4.182, 0.0], [-2.957, -8.364, 0.0], [0.0, 0.0, 44.8]], "symbols": "V H H V H H V H H V H H V H H V H H V H H V H H V H H V H H V H H V H H V H H V H H V H H V H H V H H V H H V H H V H H V H H V H H V H H V H H V H H V H H V H H V H H V H H V H H V H H V H H V H H V H H V H H Nb B B Nb B B Nb Nb B B Nb Nb B B Nb B B Nb Nb B B Nb Nb B B Nb B B Nb Nb B B Nb Nb B B Nb B B Nb Nb B B Nb Nb B B Nb B B Nb Nb B B Nb Nb B B Nb B B Nb Nb B B Nb Nb B B Nb B B Nb Nb B B Nb Nb B B Nb B B Nb Nb B B Nb Nb B B Nb B B Nb Nb B B Nb Nb B B Nb B B Nb Nb B B Nb Nb B B Nb B B Nb Nb B B Nb Nb B B Nb B B Nb Nb B B Nb", "substrate_atoms": 105, "positions_from_the_learned_potential_A": [[-5.9, -4.19, 7.0], [-4.43, -3.18, 6.58], [-4.42, -1.02, 6.58], [-4.44, -2.09, 8.07], [-5.92, -1.15, 8.22], [-5.91, -3.04, 8.22], [-5.92, -4.18, 9.61], [-4.44, -3.12, 9.6], [-4.44, -1.07, 9.6], [-4.44, -2.09, 11.06], [-5.91, -1.05, 11.06], [-5.91, -3.14, 11.06], [-5.95, -4.16, 12.56], [-4.46, -3.15, 12.53], [-4.41, -1.04, 12.52], [-4.44, -2.08, 14.04], [-5.89, -1.05, 14.0], [-5.96, -3.15, 13.98], [-6.44, -4.75, 15.63], [-4.96, -3.12, 15.5], [-3.9, -1.06, 15.49], [-5.9, -0.01, 7.0], [-4.43, 1.0, 6.58], [-7.38, -5.2, 6.58], [-4.44, 2.09, 8.07], [-5.92, 3.03, 8.22], [-5.91, 1.14, 8.22], [-5.92, 0.0, 9.61], [-4.44, 1.06, 9.6], [-4.44, 3.12, 9.6], [-4.44, 2.09, 11.06], [-5.91, 3.14, 11.06], [-5.91, 1.05, 11.06], [-5.92, 0.01, 12.57], [-4.41, 1.01, 12.51], [-4.43, 3.1, 12.52], [-4.46, 1.94, 14.04], [-5.92, 2.88, 13.73], [-5.94, 0.91, 14.14], [-5.46, -0.34, 15.56], [-4.24, 0.91, 15.45], [-5.04, 2.82, 15.75], [-2.95, -4.19, 7.0], [-1.47, -3.18, 6.58], [-1.47, -1.02, 6.58], [-1.48, -2.09, 8.07], [-2.96, -1.15, 8.22], [-2.96, -3.04, 8.22], [-2.96, -4.18, 9.61], [-1.48, -3.12, 9.6], [-1.48, -1.07, 9.6], [-1.48, -2.09, 11.06], [-2.96, -1.05, 11.06], [-2.96, -3.14, 11.06], [-2.95, -4.2, 12.57], [-1.48, -3.15, 12.57], [-1.48, -1.07, 12.53], [-1.52, -2.14, 14.08], [-2.92, -1.04, 13.96], [-3.01, -3.11, 13.98], [-3.34, -3.79, 15.57], [-1.62, -3.23, 15.61], [-1.43, -0.94, 15.61], [-2.95, -0.01, 7.0], [-1.47, 1.0, 6.58], [-4.42, -5.2, 6.58], [-4.44, -6.27, 8.07], [-5.92, -5.33, 8.22], [-2.96, 1.14, 8.22], [-2.96, 0.0, 9.61], [-4.44, -7.3, 9.6], [-4.44, -5.25, 9.6], [-4.44, -6.27, 11.06], [-5.91, -5.23, 11.06], [-2.96, 1.05, 11.06], [-2.92, -0.01, 12.56], [-4.43, -7.27, 12.53], [-4.46, -5.19, 12.51], [-4.38, -6.1, 14.06], [-6.0, -5.26, 13.96], [-2.85, 1.1, 13.95], [-2.41, 0.59, 15.64], [-3.79, -7.02, 15.77], [-4.59, -5.04, 15.46], [-5.9, 4.17, 7.0], [-7.38, -3.18, 6.58], [-7.38, -1.02, 6.58], [-7.39, -2.09, 8.07], [-2.96, -5.33, 8.22], [-2.96, -7.22, 8.22], [-0.0, 0.0, 9.61], [-7.39, -3.12, 9.6], [-7.39, -1.07, 9.6], [-7.39, -2.09, 11.06], [-2.96, -5.23, 11.06], [-2.96, -7.32, 11.06], [-8.87, -4.18, 12.46], [-7.39, -3.09, 12.55], [-7.38, -1.05, 12.59], [-7.36, -2.06, 14.12], [-2.89, -5.07, 14.2], [-2.94, -7.08, 13.75], [-0.02, -0.02, 14.86], [-7.49, -3.3, 15.63], [-6.88, -1.36, 15.88], [-6.64, 2.1, 38.22], [-2.95, -1.39, 37.51], [-2.21, -2.78, 36.57], [-1.47, -0.69, 35.67], [-2.21, -2.78, 34.76], [-7.38, 0.0, 33.81], [-6.64, 2.1, 33.07], [-2.95, -1.39, 31.25], [-6.64, 2.1, 30.49], [-5.9, 0.7, 29.46], [-2.21, -2.78, 28.7], [-1.47, -0.69, 26.87], [-2.21, -2.78, 26.13], [-2.95, -1.39, 25.17], [-6.64, 2.1, 24.26], [-7.38, 0.0, 23.36], [-2.21, -2.78, 22.4], [-1.47, -0.69, 21.66], [-2.23, -2.79, 19.84], [-1.5, -0.71, 19.07], [-0.75, -2.09, 18.17], [-2.98, -1.42, 17.23], [-2.21, 0.7, 38.22], [-4.43, 1.4, 37.51], [-3.69, 0.01, 36.57], [-5.9, -6.27, 35.67], [-3.69, 0.01, 34.76], [-2.95, -1.39, 33.81], [-2.21, 0.7, 33.07], [-4.43, 1.4, 31.25], [-2.21, 0.7, 30.49], [-1.47, -0.69, 29.46], [-3.69, 0.0, 28.7], [-5.9, -6.27, 26.87], [-3.69, 0.0, 26.13], [-4.42, 1.4, 25.17], [-2.21, 0.7, 24.26], [-2.95, -1.39, 23.36], [-3.69, 0.0, 22.4], [-5.9, -6.27, 21.66], [-3.7, 0.0, 19.82], [-5.9, -6.27, 19.07], [-2.24, 0.67, 18.07], [-4.43, 1.46, 17.29], [-5.17, -0.69, 38.22], [-7.39, 0.0, 37.51], [-6.65, -1.39, 36.57], [-5.9, 0.7, 35.67], [-6.65, -1.39, 34.76], [-5.9, -2.78, 33.81], [-5.17, -0.69, 33.07], [-7.38, 0.0, 31.25], [-5.16, -0.69, 30.49], [-4.43, -2.09, 29.46], [-6.64, -1.39, 28.7], [-5.9, 0.7, 26.87], [-6.64, -1.39, 26.13], [-7.38, 0.0, 25.17], [-5.16, -0.69, 24.26], [-5.9, -2.78, 23.36], [-6.64, -1.39, 22.4], [-5.9, 0.7, 21.66], [-6.62, -1.39, 19.85], [-5.91, 0.71, 19.08], [-5.15, -0.67, 18.05], [-7.38, -0.01, 17.31], [-8.12, -2.09, 38.22], [-4.43, -5.57, 37.51], [-3.69, -6.96, 36.57], [-2.95, -4.87, 35.67], [-3.69, -6.96, 34.76], [-8.86, -4.18, 33.81], [-8.12, -2.09, 33.07], [-4.43, -5.57, 31.25], [-8.12, -2.09, 30.49], [-7.38, -3.48, 29.46], [-3.69, -6.96, 28.7], [-2.95, -4.87, 26.87], [-3.69, -6.97, 26.13], [-4.42, -5.57, 25.17], [-8.12, -2.09, 24.26], [-8.86, -4.18, 23.36], [-3.69, -6.97, 22.4], [-2.95, -4.88, 21.66], [-3.7, -6.98, 19.85], [-2.94, -4.89, 19.09], [-8.11, -2.09, 18.18], [-4.42, -5.63, 17.28], [-3.69, -3.48, 38.22], [-5.91, -2.78, 37.51], [-5.17, -4.18, 36.57], [-4.43, -2.09, 35.67], [-5.17, -4.18, 34.76], [-4.43, -5.57, 33.81], [-3.69, -3.48, 33.07], [-5.9, -2.78, 31.25], [-3.69, -3.48, 30.49], [-2.95, -4.87, 29.46], [-5.17, -4.18, 28.7], [-4.43, -2.09, 26.87], [-5.16, -4.18, 26.13], [-5.9, -2.78, 25.17], [-3.68, -3.48, 24.26], [-4.42, -5.57, 23.36], [-5.16, -4.18, 22.4], [-4.43, -2.09, 21.66], [-5.15, -4.17, 19.82], [-4.42, -2.09, 19.02], [-3.69, -3.51, 18.04], [-5.88, -2.75, 17.22], [-6.64, -4.87, 38.22], [-8.86, -4.18, 37.51], [-5.17, 2.79, 36.57], [-7.38, -3.48, 35.67], [-5.17, 2.79, 34.76], [-4.43, 1.4, 33.81], [-6.64, -4.87, 33.07], [-8.86, -4.18, 31.25], [-6.64, -4.87, 30.49], [-5.9, -6.27, 29.46], [-5.17, 2.79, 28.7], [-7.38, -3.48, 26.87], [-5.16, 2.79, 26.13], [-8.86, -4.18, 25.17], [-6.64, -4.87, 24.26], [-4.42, 1.4, 23.36], [-5.16, 2.79, 22.4], [-7.38, -3.48, 21.66], [-5.16, 2.8, 19.85], [-7.35, -3.47, 19.08], [-6.61, -4.84, 18.07], [-8.86, -4.17, 17.35]], "relaxed_positions_A": [[-5.9, -4.19, 7.0], [-4.43, -3.18, 6.58], [-4.42, -1.02, 6.58], [-4.44, -2.09, 8.07], [-5.92, -1.15, 8.22], [-5.91, -3.04, 8.22], [-5.92, -4.18, 9.61], [-4.44, -3.12, 9.6], [-4.44, -1.07, 9.6], [-4.44, -2.09, 11.06], [-5.91, -1.05, 11.06], [-5.91, -3.14, 11.06], [-5.95, -4.18, 12.54], [-4.46, -3.12, 12.58], [-4.41, -1.06, 12.57], [-4.44, -2.09, 14.18], [-5.89, -1.06, 14.01], [-5.96, -3.22, 14.05], [-6.41, -4.66, 15.6], [-4.95, -3.18, 15.59], [-3.95, -0.99, 15.58], [-5.9, -0.01, 7.0], [-4.43, 1.0, 6.58], [-7.38, -5.2, 6.58], [-4.44, 2.09, 8.07], [-5.92, 3.03, 8.22], [-5.91, 1.14, 8.22], [-5.92, 0.0, 9.61], [-4.44, 1.06, 9.6], [-4.44, 3.12, 9.6], [-4.44, 2.09, 11.06], [-5.91, 3.14, 11.06], [-5.91, 1.05, 11.06], [-5.91, -0.01, 12.57], [-4.42, 1.01, 12.52], [-4.44, 3.1, 12.52], [-4.47, 1.98, 14.03], [-5.93, 2.88, 13.72], [-5.94, 0.92, 14.14], [-5.58, -0.29, 15.56], [-4.3, 0.94, 15.47], [-5.0, 2.82, 15.73], [-2.95, -4.19, 7.0], [-1.47, -3.18, 6.58], [-1.47, -1.02, 6.58], [-1.48, -2.09, 8.07], [-2.96, -1.15, 8.22], [-2.96, -3.04, 8.22], [-2.96, -4.18, 9.61], [-1.48, -3.12, 9.6], [-1.48, -1.07, 9.6], [-1.48, -2.09, 11.06], [-2.96, -1.05, 11.06], [-2.96, -3.14, 11.06], [-2.95, -4.18, 12.57], [-1.46, -3.14, 12.57], [-1.48, -1.08, 12.54], [-1.53, -2.13, 14.07], [-2.93, -1.0, 14.01], [-2.99, -3.11, 14.0], [-3.29, -3.82, 15.57], [-1.52, -3.26, 15.63], [-1.41, -0.96, 15.76], [-2.95, -0.01, 7.0], [-1.47, 1.0, 6.58], [-4.42, -5.2, 6.58], [-4.44, -6.27, 8.07], [-5.92, -5.33, 8.22], [-2.96, 1.14, 8.22], [-2.96, 0.0, 9.61], [-4.44, -7.3, 9.6], [-4.44, -5.25, 9.6], [-4.44, -6.27, 11.06], [-5.91, -5.23, 11.06], [-2.96, 1.05, 11.06], [-2.91, -0.0, 12.54], [-4.42, -7.28, 12.53], [-4.44, -5.19, 12.52], [-4.36, -6.14, 14.04], [-5.98, -5.28, 13.95], [-2.86, 1.1, 13.95], [-2.46, 0.53, 15.63], [-3.86, -6.99, 15.77], [-4.56, -5.08, 15.47], [-5.9, 4.17, 7.0], [-7.38, -3.18, 6.58], [-7.38, -1.02, 6.58], [-7.39, -2.09, 8.07], [-2.96, -5.33, 8.22], [-2.96, -7.22, 8.22], [-0.0, 0.0, 9.61], [-7.39, -3.12, 9.6], [-7.39, -1.07, 9.6], [-7.39, -2.09, 11.06], [-2.96, -5.23, 11.06], [-2.96, -7.32, 11.06], [-8.86, -4.18, 12.45], [-7.38, -3.1, 12.55], [-7.39, -1.06, 12.59], [-7.32, -2.08, 14.09], [-2.88, -5.09, 14.2], [-2.92, -7.09, 13.77], [-0.08, -0.04, 14.87], [-7.58, -3.3, 15.76], [-6.97, -1.36, 15.92], [-6.66, 2.11, 38.28], [-2.97, -1.38, 37.57], [-2.23, -2.77, 36.63], [-1.49, -0.68, 35.73], [-2.23, -2.77, 34.82], [-7.4, 0.02, 33.87], [-6.66, 2.11, 33.13], [-2.96, -1.38, 31.31], [-6.66, 2.11, 30.55], [-5.92, 0.71, 29.52], [-2.23, -2.77, 28.76], [-1.49, -0.68, 26.94], [-2.22, -2.77, 26.19], [-2.96, -1.38, 25.23], [-6.66, 2.11, 24.32], [-7.4, 0.02, 23.42], [-2.22, -2.77, 22.46], [-1.49, -0.68, 21.72], [-2.24, -2.78, 19.89], [-1.52, -0.7, 19.11], [-0.76, -2.07, 18.2], [-3.0, -1.43, 17.26], [-2.23, 0.71, 38.28], [-4.45, 1.41, 37.57], [-3.71, 0.02, 36.63], [-5.92, -6.25, 35.73], [-3.71, 0.02, 34.82], [-2.96, -1.38, 33.87], [-2.23, 0.71, 33.13], [-4.44, 1.41, 31.31], [-2.22, 0.71, 30.55], [-1.49, -0.68, 29.52], [-3.7, 0.02, 28.76], [-5.92, -6.26, 26.94], [-3.7, 0.02, 26.19], [-4.44, 1.41, 25.23], [-2.22, 0.71, 24.32], [-2.96, -1.38, 23.42], [-3.7, 0.02, 22.46], [-5.92, -6.26, 21.71], [-3.72, 0.01, 19.87], [-5.92, -6.26, 19.09], [-2.26, 0.68, 18.08], [-4.46, 1.49, 17.32], [-5.18, -0.68, 38.28], [-7.4, 0.02, 37.57], [-6.66, -1.38, 36.63], [-5.92, 0.72, 35.73], [-6.66, -1.38, 34.82], [-5.92, -2.77, 33.87], [-5.18, -0.68, 33.13], [-7.4, 0.02, 31.31], [-5.18, -0.68, 30.55], [-4.44, -2.07, 29.52], [-6.66, -1.38, 28.76], [-5.92, 0.71, 26.94], [-6.66, -1.38, 26.19], [-7.4, 0.02, 25.23], [-5.18, -0.68, 24.32], [-5.92, -2.77, 23.42], [-6.66, -1.38, 22.46], [-5.92, 0.72, 21.72], [-6.64, -1.37, 19.9], [-5.92, 0.74, 19.13], [-5.16, -0.64, 18.08], [-7.41, 0.01, 17.39], [-8.14, -2.07, 38.28], [-4.45, -5.56, 37.57], [-3.71, -6.95, 36.63], [-2.96, -4.86, 35.73], [-3.71, -6.95, 34.82], [-8.88, -4.16, 33.87], [-8.14, -2.07, 33.13], [-4.44, -5.56, 31.31], [-8.14, -2.07, 30.55], [-7.4, -3.47, 29.52], [-3.7, -6.95, 28.76], [-2.96, -4.86, 26.94], [-3.7, -6.95, 26.19], [-4.44, -5.56, 25.23], [-8.14, -2.07, 24.32], [-8.88, -4.16, 23.42], [-3.7, -6.95, 22.46], [-2.96, -4.86, 21.72], [-3.71, -6.97, 19.9], [-2.97, -4.89, 19.13], [-8.13, -2.08, 18.21], [-4.44, -5.63, 17.33], [-3.7, -3.47, 38.28], [-5.92, -2.77, 37.57], [-5.18, -4.16, 36.63], [-4.44, -2.07, 35.73], [-5.18, -4.16, 34.82], [-4.44, -5.56, 33.87], [-3.7, -3.47, 33.13], [-5.92, -2.77, 31.31], [-3.7, -3.47, 30.55], [-2.96, -4.86, 29.52], [-5.18, -4.16, 28.76], [-4.44, -2.07, 26.94], [-5.18, -4.16, 26.19], [-5.92, -2.77, 25.23], [-3.7, -3.47, 24.32], [-4.44, -5.56, 23.42], [-5.18, -4.17, 22.46], [-4.44, -2.07, 21.71], [-5.17, -4.16, 19.87], [-4.44, -2.08, 19.08], [-3.72, -3.5, 18.07], [-5.9, -2.72, 17.25], [-6.66, -4.86, 38.28], [-8.88, -4.16, 37.57], [-5.18, 2.81, 36.63], [-7.4, -3.47, 35.73], [-5.18, 2.81, 34.82], [-4.44, 1.41, 33.87], [-6.66, -4.86, 33.13], [-8.88, -4.17, 31.31], [-6.66, -4.86, 30.55], [-5.92, -6.26, 29.52], [-5.18, 2.81, 28.76], [-7.4, -3.47, 26.94], [-5.18, 2.81, 26.19], [-8.88, -4.16, 25.23], [-6.66, -4.86, 24.32], [-4.44, 1.41, 23.42], [-5.18, 2.8, 22.46], [-7.39, -3.47, 21.72], [-5.17, 2.82, 19.9], [-7.36, -3.45, 19.11], [-6.62, -4.82, 18.08], [-8.87, -4.16, 17.4]], "largest_force_eV_per_A": 0.076}, "run_times": ["structure search with the learned potential PET-MAD and D3 (237 atoms): 467 s on 16 vCPUs (AMD EPYC).", "r²SCAN+rVV10 relaxation of a slab in our DFT code, 5 runs (105 to 237 atoms): 74 to 474 s each on 16 vCPUs (AMD EPYC, Intel Xeon).", "r²SCAN+rVV10 single point of a slab in our DFT code, 2 runs (237 atoms): 292 to 582 s each on 60 vCPUs (AMD EPYC, Intel Xeon).", "r²SCAN+rVV10 single point of a slab in our DFT code, 3 runs (105 to 132 atoms): 55 to 270 s each on 16 vCPUs (Intel Xeon)."]}